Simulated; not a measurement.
{"formula": "Ca2MnO4", "space_group": "I4/mmm", "property": "Bader charges", "method": {"name": "r²SCAN+U (U = 1.7 eV on Mn), with Bader's analysis of the density", "program": "our DFT code", "known_error": "In our tests on over 100 crystals, our DFT code's and VASP's mean charges of an element differed by 0.01 e in the median, and by about 0.3 e at most, in perchlorates, where our DFT code's match a calculation with all the electrons."}, "notes": ["Sites are numbered by element in the order of the structure's list, and are given only where an element's atoms differ by 0.05 e or more.", "A Bader charge is not an oxidation state: in a salt it's usually smaller, and in an alloy it also counts how the atoms share the space.", "Our own script averages the atoms' charges, and gives any maximum of the density on a bond between two like atoms of a non-metal or metalloid to those atoms.", "The remaining notes are on the crystal's structure and ground state.", "A real form can lie above another if it is made at high pressure or temperature. DFT can also misrank two forms, as r²SCAN puts rutile above anatase, and hcp Co above bcc.", "In our tests on oxides, the gap in r²SCAN with a U missed measured ones by 0.5 eV on average, and was about as often too wide as too narrow.", "r²SCAN+U can choose the wrong magnetic order, or give one to a crystal that really has none."], "caution": "The crystal's structure or ground state is in some doubt; see the notes after the results.", "values": {"mean_charges_e": {"Ca": 1.59, "Mn": 2.02, "O": -1.3}, "charges_of_unlike_sites_e": {"O1": -1.25, "O2": -1.35}, "mean_basin_volumes_Å3": {"Ca": 11.5, "Mn": 6.2, "O": 12.8}}, "structure": {"cell": {"a": 3.692, "c": 11.815}, "sites": [["Ca", "4e", 0, 0, 0.3547], ["Mn", "2a", 0, 0, 0], ["O", "4c", 0, 0.5, 0], ["O", "4e", 0, 0, 0.1628]], "relaxed_in": "r²SCAN+U (U = 1.7 eV on Mn)", "starting_structure": "a calculated one from the Materials Project"}, "ground_state": {"method": "r²SCAN+U", "program": "our DFT code", "energy_above_hull_meV_per_atom": 7, "magnetic_order": "antiferromagnetic"}, "notes_on_the_results": {"notes": ["The remaining notes are on the crystal's structure and ground state.", "The crystal lies 7 meV per atom above another structure of this formula, one from the Materials Project in space group I4_1/acd."]}, "run_times": {"this_property": ["Our DFT code, r²SCAN+U single point with Bader charges (14 atoms, 256 k-points, spin-polarised): 10 s on 16 vCPUs (AMD EPYC)."]}}